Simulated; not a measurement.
{"formula": "SrCeO3", "space_group": "Pnma", "property": "electric field gradients and quadrupole couplings", "method": {"name": "r²SCAN", "program": "dft", "known_error": "In our tests on 74 crystals, 83 quadrupole couplings of various elements lay typically 10% from the measured ones, and within 25% four times in five, though small ones can be far off."}, "notes": ["The gradients are for atoms at rest. Vzz is the tensor's principal value of largest size. A coupling is the size of eQVzz/h, for the isotope's tabulated quadrupole moment Q (Stone, IAEA, INDC(NDS)-0833, 2021). A site's number counts its element's sites in the structure's order.", "Spin–orbit coupling is left out, which can move the gradients at and beside Ce. In our tests it moved some heavy elements' by next to nothing, and Bi's in Bi₂Se₃ by over half.", "The remaining notes are on the crystal's structure and ground state.", "The gap in r²SCAN is typically 20 to 30% too narrow, by our tests."], "caution": "The crystal's structure or ground state is in some doubt; see the notes after the results.", "structure": {"cell": {"a": 6.172, "b": 8.599, "c": 6.008}, "sites": [["Sr", "4c", 0.0479, 0.25, 0.4864], ["Ce", "4a", 0, 0, 0], ["O", "4c", 0.4542, 0.25, 0.6083], ["O", "8d", 0.2015, 0.5585, 0.7009]], "relaxed_in": "r²SCAN", "starting_structure": "a calculated one from the Materials Project"}, "values": {"sites": {"Sr": {"Vzz_1e21_V_per_m2": -5.81, "asymmetry": 0.4, "isotope": "87Sr", "quadrupole_coupling_size_MHz": 42.9, "highest_NQR_line_MHz": 7.05}, "Ce": {"Vzz_1e21_V_per_m2": 5.45, "asymmetry": 0.2}, "O1": {"Vzz_1e21_V_per_m2": 0.27, "asymmetry": 0.5, "Vzz_axis": "at 84° to its shortest bond (to Ce)", "isotope": "17O", "quadrupole_coupling_size_MHz": 0.169, "highest_NQR_line_MHz": 0.049}, "O2": {"Vzz_1e21_V_per_m2": 1.25, "asymmetry": 0.09, "Vzz_axis": "at 86° to its shortest bond (to Ce)", "isotope": "17O", "quadrupole_coupling_size_MHz": 0.775, "highest_NQR_line_MHz": 0.232}}}, "ground_state": {"method": "r²SCAN", "program": "dft", "energy_above_hull_meV_per_atom": 21, "magnetic_order": "none"}, "notes_on_the_results": {"notes": ["By Löwdin's projections, O1's p orbital along the axis of Vzz holds 1.65 electrons, and the two across it 1.61 each on average; O2's p orbital along the axis of Vzz holds 1.64 electrons, and the two across it 1.61 each on average. These counts move charge from anions to cations, so they compare only between sites with like neighbours, and to about 0.03 electron. In our tests an imbalance of under 0.2 electron followed the gradient poorly.", "The remaining notes are on the crystal's structure and ground state.", "Learned potentials relaxed some other structures of this formula and put them higher, and DFT didn't calculate them, so one may still be lower."]}, "run_times": {"this_property": ["r²SCAN single point with electric field gradients (20 atoms, 108 k-points): 43 s on 4 vCPUs (AMD EPYC).", "r²SCAN single point (20 atoms, 108 k-points): 42 s on 4 vCPUs (AMD EPYC).", "Together these used 5.7 vCPU-minutes."]}}